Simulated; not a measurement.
{"formula": "NiTe2", "space_group": "P-3m1", "property": "formation and cohesive energy", "units": {"formation energy": "eV per atom", "cohesive energy": "eV per atom"}, "notes": ["The measured volume is a single paper's, mostly at room temperature, and other papers' can differ from it by 1 or 2%.", "These energies are for 0 K, without zero-point motion, and without spin–orbit coupling unless their method names it.", "The starting structure is a measured one from the Crystallography Open Database, with 3 atoms in the primitive cell.", "Each ground state has the lowest of a few collinear magnetic orders, which needn't be the real crystal's.", "A method without structure_from relaxed the crystal itself. Its time sums all of its runs on this crystal, with any search of magnetic orders. A method with structure_from starts from that ground state, whose runs its time leaves out, and so does one with relaxed_again_from, which then relaxes the crystal by its own method. Runs on elements and free atoms, which many crystals share, are mostly left out too. Machines differ, so like runs' times can differ severalfold. K-points are counted before symmetry."], "notes_on_several_methods": [{"methods": ["B3LYP", "HSE06+D3", "HSEsol", "PBE0", "r²SCAN0", "r²SCANh"], "note": "Elemental Ni's magnetic order and energy are in doubt, since its d orbitals have several states. In our tests in HSE06, a ferromagnet of lower symmetry lay 0.05 eV per atom below the cubic one that was compared."}], "calculated": {"the local density approximation": [{"method": "LDA", "program": "our DFT code", "notes": ["Its PAW files were made for PBE, and in tests two programs' LDA formation energies typically differed by 0.01 eV per atom, and by 0.02 in oxides."], "values": {"formation energy": -0.271}, "volume_above_measured_percent": -7.3, "magnetic_order": "none", "vCPU_hours": 0.11, "longest_run": "Our DFT code, LDA single point (6 atoms, 432 k-points, spin-polarised, light settings): 12 s on 4 vCPUs (Intel Xeon)"}], "GGAs": [{"method": "AM05", "program": "VASP 6.6.1", "values": {"formation energy": -0.25}, "volume_above_measured_percent": -4.9, "magnetic_order": "none"}, {"method": "BLYP", "program": "our DFT code", "values": {"formation energy": -0.136}, "volume_above_measured_percent": 17.2, "magnetic_order": "none", "vCPU_hours": 0.12, "longest_run": "Our DFT code, BLYP relaxation (3 atoms, 700 k-points, 8 steps): 10 s on 4 vCPUs (AMD EPYC)"}, {"method": "PBE", "program": "our DFT code", "values": {"formation energy": -0.218}, "volume_above_measured_percent": 1.7, "magnetic_order": "none", "vCPU_hours": 0.11, "longest_run": "Our DFT code, PBE relaxation (3 atoms, 3,757 k-points, 6 steps): 9 s on 16 vCPUs (AMD EPYC)"}, {"method": "PBEsol", "program": "our DFT code", "values": {"formation energy": -0.26}, "volume_above_measured_percent": -5.0, "magnetic_order": "none", "vCPU_hours": 0.11, "longest_run": "Our DFT code, PBEsol single point (6 atoms, 432 k-points, spin-polarised, light settings): 14 s on 4 vCPUs (Intel Xeon)"}, {"method": "revPBE", "program": "our DFT code", "values": {"formation energy": -0.196}, "volume_above_measured_percent": 5.0, "magnetic_order": "none", "vCPU_hours": 0.12, "longest_run": "Our DFT code, revPBE single point (6 atoms, 288 k-points, spin-polarised, light settings): 11 s on 4 vCPUs (Intel Xeon)"}, {"method": "RPBE", "program": "our DFT code", "values": {"formation energy": -0.171}, "volume_above_measured_percent": 6.7, "magnetic_order": "none", "vCPU_hours": 0.12, "longest_run": "Our DFT code, RPBE single point (6 atoms, 288 k-points, spin-polarised, light settings): 10 s on 4 vCPUs (AMD EPYC)"}], "GGAs with dispersion forces": [{"method": "BEEF-vdW", "program": "VASP 6.6.1", "values": {"formation energy": -0.186}, "volume_above_measured_percent": 5.5, "magnetic_order": "none"}, {"method": "optB86b-vdW", "program": "VASP 6.6.1", "values": {"formation energy": -0.232}, "volume_above_measured_percent": -1.5, "magnetic_order": "none"}, {"method": "optB88-vdW", "program": "VASP 6.6.1", "values": {"formation energy": -0.215}, "volume_above_measured_percent": 1.9, "magnetic_order": "none"}, {"method": "PBE+D3", "program": "our DFT code", "caution": "Some of these results are doubtful; see the notes after them.", "values": {"formation energy": -0.262}, "volume_above_measured_percent": -5.0, "magnetic_order": "none", "vCPU_hours": 0.17, "longest_run": "Our DFT code, PBE+D3 relaxation (3 atoms, 3,757 k-points, 6 steps): 20 s on 16 vCPUs (Intel Xeon)", "notes_on_the_results": {"notes": ["D3's coefficients change steeply with this crystal's size, which may have given it a false cell, energy, modulus or magnetic order."]}}, {"method": "rev-vdW-DF2", "program": "VASP 6.6.1", "values": {"formation energy": -0.236}, "volume_above_measured_percent": -1.2, "magnetic_order": "none"}, {"method": "revPBE+D3", "program": "our DFT code", "caution": "Some of these results are doubtful; see the notes after them.", "values": {"formation energy": -0.285}, "volume_above_measured_percent": -7.7, "magnetic_order": "none", "vCPU_hours": 0.1, "longest_run": "Our DFT code, revPBE+D3 relaxation (3 atoms, 3,757 k-points, 5 steps): 18 s on 4 vCPUs (AMD EPYC)", "notes_on_the_results": {"notes": ["D3's coefficients change steeply with this crystal's size, which may have given it a false cell, energy, modulus or magnetic order."]}}, {"method": "rVV10", "program": "VASP 6.6.1", "values": {"formation energy": -0.167}, "volume_above_measured_percent": 5.4, "magnetic_order": "none"}, {"method": "vdW-DF-cx", "program": "VASP 6.6.1", "values": {"formation energy": -0.247}, "volume_above_measured_percent": -3.8, "magnetic_order": "none"}, {"method": "vdW-DF2", "program": "VASP 6.6.1", "values": {"formation energy": -0.133}, "volume_above_measured_percent": 17.5, "magnetic_order": "none"}, {"method": "vdW-DF3-opt2", "program": "VASP 6.6.1", "values": {"formation energy": -0.242}, "volume_above_measured_percent": -1.8, "magnetic_order": "none"}], "meta-GGAs": [{"method": "LAK", "program": "VASP 6.6.1", "values": {"formation energy": -0.136}, "volume_above_measured_percent": 14.4, "magnetic_order": "none"}, {"method": "OFR2", "program": "VASP 6.6.1", "notes": ["In our tests this functional took one or more elements, which it isn't run on, to energies that seem too low by over 0.1 eV per atom. A compound could do the same."], "values": {"formation energy": -0.256}, "volume_above_measured_percent": -2.7, "magnetic_order": "none"}, {"method": "revTPSS", "program": "VASP 6.6.1", "notes": ["In our tests this functional took one or more elements, which it isn't run on, to energies that seem too low by over 0.1 eV per atom. A compound could do the same."], "values": {"formation energy": -0.228}, "volume_above_measured_percent": -3.0, "magnetic_order": "none"}, {"method": "r²SCAN", "program": "our DFT code", "values": {"formation energy": -0.225, "cohesive energy": 3.29}, "volume_above_measured_percent": 2.0, "magnetic_order": "none", "vCPU_hours": 0.47, "longest_run": "Our DFT code, r²SCAN relaxation (3 atoms, 3,468 k-points, spin-polarised, 6 steps): 42 s on 16 vCPUs (Intel Xeon)"}, {"method": "r²SCAN", "program": "VASP 6.6.1", "values": {"formation energy": -0.229, "cohesive energy": 3.28}, "volume_above_measured_percent": 1.8, "magnetic_order": "none"}, {"method": "r²SCAN+D3", "program": "our DFT code", "values": {"formation energy": -0.246}, "volume_above_measured_percent": -2.3, "magnetic_order": "none", "vCPU_hours": 0.32, "longest_run": "Our DFT code, r²SCAN+D3 relaxation (3 atoms, 3,757 k-points, spin-polarised, 6 steps): 16 s on 16 vCPUs (AMD EPYC)"}, {"method": "r²SCAN+D4", "program": "our DFT code", "values": {"formation energy": -0.243}, "volume_above_measured_percent": -1.0, "magnetic_order": "none", "vCPU_hours": 0.28, "longest_run": "Our DFT code, r²SCAN+D4 relaxation (3 atoms, 3,757 k-points, spin-polarised, 6 steps): 17 s on 16 vCPUs (AMD EPYC)"}, {"method": "r²SCAN+rVV10", "program": "our DFT code", "values": {"formation energy": -0.245, "cohesive energy": 3.55}, "volume_above_measured_percent": -1.4, "magnetic_order": "none", "vCPU_hours": 0.34, "longest_run": "Our DFT code, r²SCAN+rVV10 relaxation (3 atoms, 3,757 k-points, spin-polarised, 6 steps): 1.8 min on 4 vCPUs (Intel Xeon Platinum 8488C)"}, {"method": "r²SCAN+rVV10, corrected for spin–orbit coupling", "program": "our DFT code", "structure_from": "r²SCAN+rVV10", "spin_orbit_shift_from": {"formation energy": "r²SCAN+rVV10+SOC in our DFT code"}, "values": {"formation energy": -0.243}, "vCPU_hours": 0.067, "longest_run": "Our DFT code, r²SCAN+rVV10+SOC single point with density of states (3 atoms, 2,304 k-points): 15 s on 16 vCPUs (Intel Xeon)"}, {"method": "r²SCAN, corrected for spin–orbit coupling", "program": "our DFT code", "structure_from": "r²SCAN", "spin_orbit_shift_from": {"formation energy": "r²SCAN+SOC in our DFT code"}, "values": {"formation energy": -0.224}, "vCPU_hours": 0.04, "longest_run": "Our DFT code, r²SCAN+SOC single point with density of states (3 atoms, 2,304 k-points): 9 s on 16 vCPUs (AMD EPYC)"}], "hybrid functionals": [{"method": "B3LYP", "program": "our DFT code", "values": {"formation energy": -0.174}, "volume_above_measured_percent": 14.0, "magnetic_order": "ferromagnetic", "vCPU_hours": 8.1, "longest_run": "Our DFT code, B3LYP relaxation (3 atoms, 384 k-points, spin-polarised, 5 steps): 8.1 min on 16 vCPUs (AMD EPYC)"}, {"method": "HSE06+D3", "program": "our DFT code", "caution": "Some of these results are doubtful; see the notes after them.", "values": {"formation energy": -0.367}, "volume_above_measured_percent": -8.0, "magnetic_order": "ferromagnetic", "vCPU_hours": 6.6, "longest_run": "Our DFT code, HSE06+D3 relaxation (3 atoms, 384 k-points, spin-polarised, 9 steps): 10 min on 16 vCPUs (AMD EPYC)", "notes_on_the_results": {"notes": ["D3's coefficients change steeply with this crystal's size, which may have given it a false cell, energy, modulus or magnetic order."]}}, {"method": "HSEsol", "program": "our DFT code", "values": {"formation energy": -0.33}, "volume_above_measured_percent": -4.4, "magnetic_order": "ferromagnetic", "vCPU_hours": 5.8, "longest_run": "Our DFT code, HSEsol relaxation (3 atoms, 384 k-points, spin-polarised, 9 steps): 11 min on 16 vCPUs (AMD EPYC)"}, {"method": "PBE0", "program": "our DFT code", "values": {"formation energy": -0.279}, "volume_above_measured_percent": 0.3, "magnetic_order": "ferromagnetic", "vCPU_hours": 5.9, "longest_run": "Our DFT code, PBE0 relaxation (3 atoms, 384 k-points, spin-polarised, 6 steps): 13 min on 16 vCPUs (Intel Xeon)", "notes_on_the_results": {"notes": ["Its formation energy is from fcc Ni (space group Fm-3m, antiferromagnetic in the lowest state that our search found in PBE0, unlike the real metal) and trigonal Te (space group P3_121)."]}}, {"method": "r²SCAN0", "program": "our DFT code", "values": {"formation energy": -0.262}, "volume_above_measured_percent": 3.2, "magnetic_order": "ferromagnetic", "vCPU_hours": 4.5, "longest_run": "Our DFT code, r²SCAN0 relaxation (3 atoms, 384 k-points, spin-polarised, 6 steps): 6.3 min on 16 vCPUs (AMD EPYC)", "notes_on_the_results": {"notes": ["Its formation energy is from fcc Ni (space group Fm-3m, antiferromagnetic in the lowest state that our search found in r²SCAN0, unlike the real metal) and trigonal Te (space group P3_121)."]}}, {"method": "r²SCANh", "program": "our DFT code", "values": {"formation energy": -0.249}, "volume_above_measured_percent": 1.0, "magnetic_order": "ferromagnetic", "vCPU_hours": 3.1, "longest_run": "Our DFT code, r²SCANh relaxation (3 atoms, 384 k-points, spin-polarised, 6 steps): 4.5 min on 16 vCPUs (AMD EPYC)"}]}, "without_a_value": [{"methods": ["PBE+U in our DFT code"], "why": "It ran, and gave no value of this that we count."}, {"methods": ["SCAN in VASP"], "why": "Our set-up doesn't run it."}, {"methods": ["MS2 in VASP"], "why": "It gave no result. The electrons settled in another state when the bands were calculated."}]}